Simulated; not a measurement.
{"conductor": "CoAl (CsCl type)", "space_group": "Pm-3m (221)", "shape": "a free-standing (111) film with both faces ending in Al", "atoms_in_the_bare_cut's_repeat": "Al19Co18", "nominal_thickness_nm_at_PBEsol's_lattice": 3.02, "series": ["The (111) films of CoAl (CsCl type) with both faces ending in Al", "Conductors' bare films of about 3 nm in thickness"], "about": "The ballistic conductance counts the channels that are open along the current, with the atoms at rest. It's the most that this perfect periodic structure could pass, with ideal contacts, and isn't a resistivity: a real line conducts far less once it's longer than a mean free path, and roughness can scatter its surface's states most.", "method": "Plane-wave PAW DFT in VASP, in PBEsol, r²SCAN and RPBE, at 450 eV, with the datasets Al and Co, about 15 Å of vacuum and no dipole correction. The structure is PBEsol's, and in r²SCAN and RPBE it's scaled evenly to that method's own bulk volume, without being relaxed again. The self-consistent run, which gives the work function, has a Gaussian smearing of 0.06 eV, and k-points that span 60 Å or more. In its fixed potential we took the bands and their slopes at 61 k-points in PBEsol. Our own script then continued each level linearly across its cell of that mesh, found the chemical potential at 300 K, and averaged the number of open channels over the electrons' energies. The bulk's values are calculated likewise, along the same direction. The nominal thickness is that of a layer that holds the conductor's atoms at the bulk's mean volume for an atom. The excess energy is at 0 K, over as much of the bulk crystal as its atoms make, with the rest as Al metal. That is a lower bound, as the conductor may form a richer compound before it can stand beside that element. 1 fΩ m² is 10⁻¹⁵ Ω m², and one quantum is 77.5 µS.", "structure_found_by": "It's a flat cut through the crystal. It keeps PBEsol's bulk lattice along its plane, in the shortest repeat. PBEsol relaxed all its atoms, both as cut and from a shaken start with no symmetry. The shaken one ended no lower, to within 10 meV, so PBEsol then relaxed the other. Longer repeats and other packings weren't searched, so it needn't be the lowest form, and a real film might reconstruct or break up. PBEsol's relaxation has 0.1 eV of smearing, and k-points that span 40 Å or more. With those it also tried a start with parallel moments and one with mixed signs. No moment of 0.1 μB stayed that lowers the cell by 3 meV, so the final runs start with no spin.", "tests": "Our sums gave free electrons' exact conductance within 1% in one, two and three dimensions, but they can miscount at a node or a small gap, usually upwards, unless the mesh there is very fine. Several metals' bulk conductances are within about 1% of those that a second code, our DFT code, gave by another method, and CoSi's and CuAl2's within 3%. A finer mesh moved most tested bulks' by at most about 1%. In seven films, of Cu, Ru, Mo, NiAl, MoP, CoSi and NbAs, a cutoff of 600 eV, 5 Å more vacuum, denser k-points or a finer mesh for the bands moved r²SCAN's conductance by at most 1.1%, its excess energy by 0.4% and its work function by 0.03 eV (0.7%). ", "lab_check": "The conductance hasn't been checked against measurements. The work functions missed our check, on 24 clean faces of ten elements, in films of 1.5 nm or more, against Derry, Kern and Worth's recommended values (as arXiv:1902.07811 quotes them). On average r²SCAN's were 0.28 eV (5.9%) off, PBEsol's 0.20 eV (4.2%) and RPBE's 0.41 eV (8.7%), mostly too low, where our mark was 5%. Their changes between faces were 38 to 43% off, against a mark of 35%, though about 89% had the right sign.", "results": {"PBEsol": {"ballistic_conductance_along": {"[10-1]": {"in_quanta_of_2e2_over_h_per_nm_of_width": 16.3, "per_area_of_the_cross_section_per_fOhm_m2": 0.419, "the_bulk's_per_fOhm_m2": 0.436, "over_the_bulk's": 0.962, "quanta_with_the_chemical_potential_shifted_by_eV": {"-0.2": 15.8, "-0.1": 16.6, "+0.1": 16.2, "+0.2": 19.7}, "conductivity_over_the_bulk's_if_all_states_had_one_lifetime": 0.709}, "[1-21]": {"in_quanta_of_2e2_over_h_per_nm_of_width": 16.3, "per_area_of_the_cross_section_per_fOhm_m2": 0.419, "the_bulk's_per_fOhm_m2": 0.447, "over_the_bulk's": 0.937, "quanta_with_the_chemical_potential_shifted_by_eV": {"-0.2": 15.8, "-0.1": 16.3, "+0.1": 16.4, "+0.2": 19.9}, "conductivity_over_the_bulk's_if_all_states_had_one_lifetime": 0.709}}, "density_of_states_at_the_chemical_potential_per_eV_and_atom_of_the_conductor": 0.374, "the_bulk's_density_of_states": 0.343, "work_function_eV": 4.65, "excess_energy_eV_per_atom": 0.092, "excess_energy_per_nominal_surface_J_m2": 1.97}, "r²SCAN": {"lengths_scaled_by": 0.9994, "ballistic_conductance_along": {"[10-1]": {"in_quanta_of_2e2_over_h_per_nm_of_width": 14.2, "per_area_of_the_cross_section_per_fOhm_m2": 0.366, "the_bulk's_per_fOhm_m2": 0.379, "over_the_bulk's": 0.964, "quanta_with_the_chemical_potential_shifted_by_eV": {"-0.2": 15.4, "-0.1": 16.2, "+0.1": 15.3, "+0.2": 16.8}, "conductivity_over_the_bulk's_if_all_states_had_one_lifetime": 0.699}, "[1-21]": {"in_quanta_of_2e2_over_h_per_nm_of_width": 14.2, "per_area_of_the_cross_section_per_fOhm_m2": 0.364, "the_bulk's_per_fOhm_m2": 0.387, "over_the_bulk's": 0.941, "quanta_with_the_chemical_potential_shifted_by_eV": {"-0.2": 15.4, "-0.1": 15.9, "+0.1": 15.4, "+0.2": 17.0}, "conductivity_over_the_bulk's_if_all_states_had_one_lifetime": 0.699}}, "density_of_states_at_the_chemical_potential_per_eV_and_atom_of_the_conductor": 0.337, "the_bulk's_density_of_states": 0.299, "work_function_eV": 4.73, "excess_energy_eV_per_atom": 0.095, "excess_energy_per_nominal_surface_J_m2": 2.04}, "RPBE": {"lengths_scaled_by": 1.0172, "ballistic_conductance_along": {"[10-1]": {"in_quanta_of_2e2_over_h_per_nm_of_width": 15.8, "per_area_of_the_cross_section_per_fOhm_m2": 0.399, "the_bulk's_per_fOhm_m2": 0.419, "over_the_bulk's": 0.953, "quanta_with_the_chemical_potential_shifted_by_eV": {"-0.2": 15.6, "-0.1": 16.2, "+0.1": 16.0, "+0.2": 19.7}, "conductivity_over_the_bulk's_if_all_states_had_one_lifetime": 0.703}, "[1-21]": {"in_quanta_of_2e2_over_h_per_nm_of_width": 15.8, "per_area_of_the_cross_section_per_fOhm_m2": 0.399, "the_bulk's_per_fOhm_m2": 0.429, "over_the_bulk's": 0.929, "quanta_with_the_chemical_potential_shifted_by_eV": {"-0.2": 15.7, "-0.1": 16.0, "+0.1": 16.2, "+0.2": 19.9}, "conductivity_over_the_bulk's_if_all_states_had_one_lifetime": 0.703}}, "density_of_states_at_the_chemical_potential_per_eV_and_atom_of_the_conductor": 0.405, "the_bulk's_density_of_states": 0.374, "work_function_eV": 4.52, "excess_energy_eV_per_atom": 0.079, "excess_energy_per_nominal_surface_J_m2": 1.64}}, "agreement_on_the_conductance_per_area": {"[10-1]": {"range_across_methods_as_percent_of_their_mean": 14, "it_is": "below the bulk's in every method"}, "[1-21]": {"range_across_methods_as_percent_of_their_mean": 14, "it_is": "below the bulk's in every method"}}, "inside_the_film": {"about": "In PBEsol. The shares of the conductance along [10-1] weigh each state by its projections on the atoms' spheres, which favour d orbitals.", "layers": 37, "spacings_of_the_top_layers_in_the_bulk_and_here_A": [[0.815, 0.885], [0.815, 0.648], [0.815, 0.939]], "percent_of_the_conductance_by_layer_from_the_top": [["Al", 1.0], ["Co", 10.3], ["Al", 0.4], ["Co", 4.9], ["Al", 0.2], ["Co", 4.4], ["Al", 0.2], ["Co", 4.3], ["Al", 0.2], ["Co", 4.1], ["Al", 0.2], ["Co", 4.4], ["Al", 0.2], ["Co", 5.0], ["Al", 0.2], ["Co", 5.0], ["Al", 0.2], ["Co", 4.7], ["Al", 0.2], ["Co", 4.7], ["Al", 0.2], ["Co", 5.0], ["Al", 0.2], ["Co", 5.0], ["Al", 0.2], ["Co", 4.4], ["Al", 0.2], ["Co", 4.1], ["Al", 0.2], ["Co", 4.3], ["Al", 0.2], ["Co", 4.4], ["Al", 0.2], ["Co", 4.9], ["Al", 0.4], ["Co", 10.3], ["Al", 1.0]], "surface_states": {"about": "States with over three quarters of their weight within 5 Å of the outermost atoms. We haven't tested which of them are topological.", "percent_of_the_conductance": 11, "percent_of_the_atoms_that_lie_there": 38}}, "structure_in_PBEsol": {"repeat_A": [[3.9926, 0.0, 0.0], [1.9963, 3.4577, 0.0]], "currents'_directions": {"[10-1]": [1.0, 0.0, 0.0], "[1-21]": [0.0, -1.0, 0.0]}, "atoms_A": [["Al", 0.0, 0.0, 7.485], ["Co", 1.996, 1.153, 8.37], ["Al", 3.993, 2.305, 9.018], ["Co", 0.0, 0.0, 9.956], ["Al", 1.996, 1.153, 10.734], ["Co", 3.993, 2.305, 11.561], ["Al", 0.0, 0.0, 12.362], ["Co", 1.996, 1.153, 13.192], ["Al", 3.993, 2.305, 13.991], ["Co", 0.0, 0.0, 14.817], ["Al", 1.996, 1.153, 15.626], ["Co", 3.993, 2.305, 16.446], ["Al", 0.0, 0.0, 17.258], ["Co", 1.996, 1.153, 18.075], ["Al", 3.993, 2.305, 18.889], ["Co", 0.0, 0.0, 19.704], ["Al", 1.996, 1.153, 20.52], ["Co", 3.993, 2.305, 21.334], ["Al", 0.0, 0.0, 22.15], ["Co", 1.996, 1.153, 22.966], ["Al", 3.993, 2.305, 23.78], ["Co", 0.0, 0.0, 24.596], ["Al", 1.996, 1.153, 25.411], ["Co", 3.993, 2.305, 26.225], ["Al", 0.0, 0.0, 27.042], ["Co", 1.996, 1.153, 27.854], ["Al", 3.993, 2.305, 28.674], ["Co", 0.0, 0.0, 29.483], ["Al", 1.996, 1.153, 30.309], ["Co", 3.993, 2.305, 31.108], ["Al", 0.0, 0.0, 31.938], ["Co", 1.996, 1.153, 32.739], ["Al", 3.993, 2.305, 33.566], ["Co", 0.0, 0.0, 34.344], ["Al", 1.996, 1.153, 35.282], ["Co", 3.993, 2.305, 35.93], ["Al", 0.0, 0.0, 36.815]]}, "run_times": ["PBEsol relaxation of a bulk crystal, in VASP, 3 runs (1 to 2 atoms): 5 to 7 s each on 16 vCPUs (AMD EPYC).", "PBEsol bands of a bulk crystal, in VASP (2 atoms): 82 s on 16 vCPUs (AMD EPYC).", "r²SCAN relaxation of a bulk crystal, in VASP, 4 runs (1 to 2 atoms): 12 to 30 s each on 16 vCPUs (AMD EPYC).", "r²SCAN bands of a bulk crystal, in VASP (2 atoms): 194 s on 16 vCPUs (AMD EPYC).", "RPBE relaxation of a bulk crystal, in VASP, 4 runs (1 to 2 atoms): 6 to 12 s each on 16 vCPUs (AMD EPYC).", "RPBE bands of a bulk crystal, in VASP (2 atoms): 70 s on 16 vCPUs (AMD EPYC).", "PBEsol relaxation of a film, in VASP, 3 runs (37 atoms): 269 to 1,497 s each on 32 vCPUs (AMD EPYC).", "PBEsol single point of a film, in VASP, 2 runs (37 atoms): 1,132 to 1,584 s each on 32 vCPUs (Intel Xeon).", "PBEsol bands of a film, in VASP (37 atoms): 1,167 s on 32 vCPUs (Intel Xeon).", "PBEsol single point of a bulk crystal, in VASP, 2 runs (1 to 2 atoms): 5 to 23 s each on 16 vCPUs (AMD EPYC).", "r²SCAN bands of a film, in VASP (37 atoms): 2,188 s on 32 vCPUs (AMD EPYC).", "r²SCAN single point of a bulk crystal, in VASP, 2 runs (1 to 2 atoms): 20 to 175 s each on 16 vCPUs (AMD EPYC, Intel Xeon).", "RPBE bands of a film, in VASP (37 atoms): 1,522 s on 32 vCPUs (AMD EPYC).", "RPBE single point of a bulk crystal, in VASP, 2 runs (1 to 2 atoms): 16 to 37 s each on 16 vCPUs (AMD EPYC, Intel Xeon)."]}